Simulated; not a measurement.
{"material": "amorphous SiO₂/largely crystalline HfO₂ with an oxide layer of 50% Ti and 50% U", "family": "dipole layers between amorphous silica and largely crystalline hafnia", "design": {"dopant": "U", "codopant": "Ti", "share": 50}, "added_cations_1e14_per_cm2": {"Ti": 3.63, "U": 3.63}, "method": "Learned potentials made this structure. NEP89 quenched the two films, and PET-MAD relaxed them, and then, with every mass set to 25 u, melted the middle of the stack at 5000 K, held it at 3200 K for 4.5 ps, cooled it to 1400 K in 9 ps and then to 100 K, and relaxed it. r²SCAN at 500 eV (PAW, Γ point, dipole correction) then relaxed it for up to 12 steps, towards 0.12 eV/Å. Atoms tagged 0 stayed where the potentials put them, and those tagged 2 moved as one body. The undoped stacks' and crystalline oxides' values were calculated beforehand in the DFT code, with the same PAW files. A threshold shift is the vacuum step of a blank, which is the same stack with a layer of HfO₂, less this stack's.", "check_against_measurements": "This method missed its check: for six elements, differences between mean shifts were 0.32 V off, where 0.25 was allowed and predicting no change gives 0.44. That supports a large change's direction, and not its size. The other quantities are unchecked. Measured with Ti alone, in other stacks: about +0.25 V for 1 nm of its oxide (Maeng et al., Applied Physics Letters 96, 082905, 2010). No measured shift was compared for U.", "limits": "There is no silicon channel, gate metal or fixed charge, and the layer was put at the interface by hand. The potentials have no explicit long-range electrostatics. PET-MAD's energies favour large dipoles more than r²SCAN's do, so it probably exaggerates differences between layers. The slab's free faces can set its gap. The melt's height is fixed by an assumed volume for each oxide, which the added thickness mostly repeats.", "note": "This is one small glass. Its step scatters from glass to glass by 0.6 to 1.2 V, depending on the layer, so only the mean of many is a prediction. A state's shares are as the DFT code divides it among the atoms, and another division would give other shares.", "zero_of_the_shifts": "The blank only adds HfO₂ to HfO₂, which should shift nothing, yet its vacuum step lies 0.26 ± 0.05 V from that of the stack with no layer, for an unknown cause. So the zero of these shifts is unsure by about that much, and those from the blank were mostly more negative than the measured ones. This layer's mean shift is negative from the blank and positive from the stack with no layer, so the calculation doesn't show which way it moves a threshold.", "threshold_shift_of_all_cells_V": {"mean": -0.193, "standard_error": 0.068, "cells": 116, "mean_from_the_stack_with_no_layer": 0.072}, "r2SCAN": {"vacuum_step_hafnia_less_silica_eV": -2.365, "slab_gap_eV": 1.489, "highest_filled_state_shares": {"O": 0.95, "Si": 0.03, "Hf": 0.0, "U": 0.01, "Ti": 0.01}, "lowest_empty_state_shares": {"O": 0.12, "Si": 0.0, "Hf": 0.01, "U": 0.87, "Ti": 0.0}, "threshold_shift_V": 0.705, "largest_force_left_eV_per_angstrom": 0.313, "dopants": {"Ti": {"effective_coordination_number": 4.66, "oxygen_bond_angstrom": 1.876, "share_of_its_oxygens_on_Si": 0.5, "share_of_its_oxygens_on_Hf": 0.44}, "U": {"effective_coordination_number": 4.51, "oxygen_bond_angstrom": 2.014, "share_of_its_oxygens_on_Si": 0.1, "share_of_its_oxygens_on_Hf": 0.62}}, "Si_O_Si_bridges": 40, "oxygens_on_one_Si": 16, "O_O_bonds": 0}, "structure_from_the_learned_potentials": {"cell_angstrom": [10.5, 10.5, 30.0], "elements": "O O O O O O Si O O O O Si O Si O O O O O O Si Si O O O Si O O Si Si O O Si O O O Si Si O O O Si O Si O Si O O O O O Si Si Si O O Si Si O Si O Si O Si O O O Si O O O Si O Hf Hf O O Hf O Hf Hf O O Hf O O Hf O O O O O Hf Hf Hf O O O O O O Hf O Hf O O O Hf O Hf O Hf Hf Hf O O Hf O O O O O O Hf O O O O O O O O Hf O O O Hf Hf O O Hf Hf O O O U Ti O O O O O O Ti O O O O Ti O O O U O U U O O O O Ti O", "tags": "0111001010010010101010111001010000101100101101000110011100100100110111011222112211222222211111112221222212221112211111212111122211211221212221111111111111111111111111111111", "positions_angstrom": [[5.513, 0.102, 5.738], [9.548, 0.771, 10.037], [9.735, 6.781, 12.515], [5.905, 7.143, 10.901], [1.048, 9.253, 6.502], [4.401, 6.578, 8.626], [4.319, 3.325, 9.83], [0.268, 1.223, 5.697], [5.136, 0.334, 12.495], [9.171, 1.807, 7.683], [7.974, 6.078, 5.569], [10.015, 8.933, 15.682], [6.774, 4.021, 6.547], [9.333, 6.546, 8.311], [8.091, 0.436, 12.36], [2.059, 8.61, 8.816], [9.413, 8.968, 11.118], [5.366, 3.629, 8.629], [9.501, 6.655, 9.907], [2.837, 3.448, 9.189], [5.027, 7.713, 9.631], [8.251, 4.642, 6.348], [4.469, 1.834, 10.444], [8.904, 4.482, 17.309], [2.507, 0.692, 13.43], [6.03, 10.327, 8.752], [4.247, 4.987, 6.584], [6.478, 0.262, 10.222], [10.263, 1.562, 8.836], [2.295, 8.742, 10.386], [8.074, 7.434, 7.756], [4.642, 2.486, 6.33], [9.298, 1.867, 6.063], [9.106, 3.44, 5.626], [1.798, 2.252, 11.41], [2.879, 0.58, 6.237], [5.703, 1.213, 11.294], [10.37, 6.577, 13.998], [4.71, 0.629, 8.212], [7.489, 8.835, 5.642], [9.174, 6.049, 14.943], [4.408, 0.924, 6.622], [1.248, 7.706, 11.099], [1.658, 0.795, 12.08], [7.22, 0.104, 7.699], [5.44, 6.792, 12.459], [5.75, 8.758, 8.515], [9.016, 5.047, 7.737], [2.831, 7.26, 6.681], [5.902, 2.029, 20.455], [2.067, 10.215, 10.947], [1.318, 0.357, 6.618], [1.547, 7.996, 7.408], [1.589, 3.392, 10.269], [7.426, 9.745, 18.818], [1.58, 4.782, 11.101], [7.268, 7.373, 6.323], [4.265, 6.544, 7.004], [5.588, 3.02, 17.399], [5.257, 3.793, 7.016], [1.049, 0.831, 8.155], [5.662, 8.635, 14.996], [5.643, 7.14, 6.362], [7.098, 10.354, 6.087], [6.428, 2.558, 11.882], [3.876, 8.47, 10.489], [0.276, 7.023, 7.691], [9.386, 0.043, 11.472], [3.812, 6.652, 12.544], [0.267, 3.003, 9.425], [8.124, 0.929, 5.425], [10.11, 7.516, 11.146], [2.116, 1.885, 20.715], [0.455, 1.852, 24.144], [0.456, 7.107, 24.142], [5.708, 3.005, 24.566], [3.935, 2.282, 19.133], [7.43, 5.925, 20.455], [9.209, 8.257, 24.567], [9.206, 9.692, 23.038], [0.356, 0.881, 20.432], [2.28, 3.413, 17.216], [2.2, 8.255, 24.568], [7.455, 7.108, 24.147], [7.455, 0.603, 22.558], [3.955, 0.603, 22.556], [2.206, 4.441, 23.046], [5.706, 8.256, 24.575], [9.206, 5.814, 24.516], [5.823, 7.248, 20.535], [4.211, 7.36, 18.671], [0.216, 9.991, 18.947], [7.525, 0.791, 20.332], [4.094, 0.792, 20.427], [9.262, 3.518, 19.18], [0.435, 7.475, 18.918], [7.459, 3.329, 22.751], [3.956, 5.854, 22.56], [0.459, 5.846, 22.563], [6.286, 7.902, 16.325], [0.457, 3.32, 22.753], [3.955, 7.105, 24.147], [5.703, 0.565, 24.512], [2.204, 9.69, 23.037], [6.115, 5.362, 12.914], [0.455, 8.57, 22.744], [2.208, 5.812, 24.517], [5.707, 4.445, 23.041], [2.31, 7.216, 20.491], [2.207, 3.436, 19.317], [9.178, 2.002, 20.695], [5.705, 9.693, 23.043], [9.209, 4.443, 23.045], [9.243, 8.563, 19.082], [3.48, 4.085, 13.565], [9.183, 4.713, 20.897], [7.482, 3.12, 16.677], [8.029, 1.998, 18.391], [2.204, 3.002, 24.574], [6.746, 4.865, 15.939], [3.956, 3.328, 22.756], [5.279, 2.597, 14.355], [8.9, 9.67, 14.763], [4.015, 6.101, 20.462], [2.268, 4.729, 20.952], [9.204, 0.562, 24.511], [3.956, 8.576, 22.758], [0.455, 0.596, 22.559], [4.142, 9.195, 15.047], [0.216, 2.387, 15.597], [7.454, 5.855, 22.563], [5.779, 10.033, 20.901], [8.008, 6.218, 16.497], [9.206, 3.004, 24.571], [5.704, 5.814, 24.515], [2.321, 0.511, 17.89], [7.456, 1.859, 24.14], [0.491, 6.134, 20.461], [7.455, 8.577, 22.756], [2.204, 0.56, 24.509], [3.954, 1.855, 24.142], [4.291, 0.551, 14.254], [2.288, 9.844, 20.663], [5.609, 4.72, 20.959], [4.039, 5.414, 16.028], [1.244, 1.459, 16.71], [5.453, 3.487, 19.271], [9.233, 8.166, 16.914], [7.523, 7.04, 18.56], [7.982, 1.962, 15.156], [9.121, 9.921, 20.855], [6.304, 10.194, 14.855], [0.423, 2.235, 18.799], [5.331, 3.766, 12.736], [0.111, 0.483, 12.444], [7.223, 4.343, 19.184], [4.32, 9.901, 18.84], [0.343, 7.966, 14.696], [2.548, 5.323, 12.598], [9.115, 7.195, 20.584], [5.968, 7.831, 13.609], [3.426, 1.744, 15.757], [5.82, 8.468, 18.691], [2.29, 8.21, 17.183], [2.191, 8.811, 18.851], [3.99, 3.648, 15.846], [0.514, 4.71, 19.101], [4.427, 4.288, 11.139], [3.986, 4.708, 19.012], [1.218, 5.694, 13.785], [7.855, 0.466, 14.192], [0.483, 10.098, 16.207]]}, "structure_after_r2SCAN": {"cell_angstrom": [10.5, 10.5, 30.0], "elements": "O O O O O O Si O O O O Si O Si O O O O O O Si Si O O O Si O O Si Si O O Si O O O Si Si O O O Si O Si O Si O O O O O Si Si Si O O Si Si O Si O Si O Si O O O Si O O O Si O Hf Hf O O Hf O Hf Hf O O Hf O O Hf O O O O O Hf Hf Hf O O O O O O Hf O Hf O O O Hf O Hf O Hf Hf Hf O O Hf O O O O O O Hf O O O O O O O O Hf O O O Hf Hf O O Hf Hf O O O U Ti O O O O O O Ti O O O O Ti O O O U O U U O O O O Ti O", "tags": "0111001010010010101010111001010000101100101101000110011100100100110111011222112211222222211111112221222212221112211111212111122211211221212221111111111111111111111111111111", "positions_angstrom": [[5.513, 0.102, 5.738], [9.562, 0.687, 9.993], [9.926, 6.605, 12.474], [6.02, 7.188, 10.833], [1.048, 9.253, 6.502], [4.401, 6.578, 8.626], [4.323, 3.352, 9.826], [0.268, 1.223, 5.697], [5.202, 0.418, 12.451], [9.171, 1.807, 7.683], [7.974, 6.078, 5.569], [10.004, 8.767, 15.428], [6.774, 4.021, 6.547], [9.333, 6.546, 8.311], [8.067, 0.309, 12.266], [2.059, 8.61, 8.816], [9.483, 8.873, 11.153], [5.366, 3.629, 8.629], [9.529, 6.609, 9.904], [2.837, 3.448, 9.189], [5.055, 7.714, 9.606], [8.251, 4.642, 6.348], [4.499, 1.864, 10.437], [9.276, 3.925, 17.019], [2.414, 0.616, 13.492], [6.03, 10.327, 8.752], [4.247, 4.987, 6.584], [6.512, 0.254, 10.204], [10.263, 1.562, 8.836], [2.334, 8.729, 10.375], [8.074, 7.434, 7.756], [4.642, 2.486, 6.33], [9.298, 1.867, 6.063], [9.106, 3.44, 5.626], [1.835, 2.23, 11.44], [2.879, 0.58, 6.237], [5.771, 1.26, 11.22], [10.716, 6.444, 13.878], [4.71, 0.629, 8.212], [7.489, 8.835, 5.642], [9.694, 5.721, 14.888], [4.408, 0.924, 6.622], [1.325, 7.662, 11.075], [1.629, 0.769, 12.086], [7.22, 0.104, 7.699], [5.626, 6.78, 12.381], [5.75, 8.758, 8.515], [9.016, 5.047, 7.737], [2.831, 7.26, 6.681], [6.084, 1.701, 20.214], [2.102, 10.19, 10.984], [1.318, 0.357, 6.618], [1.547, 7.996, 7.408], [1.603, 3.361, 10.278], [7.633, 9.464, 18.53], [1.657, 4.762, 11.083], [7.268, 7.373, 6.323], [4.265, 6.544, 7.004], [5.789, 2.841, 17.183], [5.257, 3.793, 7.016], [1.049, 0.831, 8.155], [5.61, 8.568, 14.918], [5.643, 7.14, 6.362], [7.098, 10.354, 6.087], [6.567, 2.576, 11.75], [3.915, 8.459, 10.491], [0.276, 7.023, 7.691], [9.402, -0.044, 11.417], [4.014, 6.596, 12.49], [0.256, 2.975, 9.482], [8.124, 0.929, 5.425], [10.202, 7.428, 11.128], [2.329, 1.594, 20.418], [0.662, 1.529, 23.835], [0.663, 6.784, 23.833], [5.915, 2.682, 24.257], [4.138, 1.985, 18.833], [7.655, 5.617, 20.154], [9.416, 7.934, 24.258], [9.413, 9.369, 22.729], [0.613, 0.529, 20.12], [2.455, 3.266, 16.948], [2.407, 7.932, 24.259], [7.662, 6.785, 23.838], [7.662, 0.28, 22.249], [4.162, 0.28, 22.247], [2.412, 4.118, 22.736], [5.913, 7.933, 24.266], [9.413, 5.491, 24.207], [6.003, 6.933, 20.238], [4.312, 7.136, 18.459], [0.47, 9.618, 18.66], [7.74, 0.508, 20.004], [4.247, 0.495, 20.126], [9.48, 3.128, 18.932], [0.603, 7.113, 18.578], [7.666, 3.006, 22.442], [4.162, 5.531, 22.251], [0.666, 5.523, 22.254], [6.056, 8.011, 16.382], [0.664, 2.997, 22.444], [4.162, 6.782, 23.838], [5.91, 0.242, 24.203], [2.411, 9.367, 22.728], [6.383, 5.377, 12.769], [0.662, 8.247, 22.435], [2.415, 5.49, 24.208], [5.914, 4.122, 22.732], [2.464, 6.931, 20.203], [2.398, 3.134, 19.007], [9.419, 1.654, 20.415], [5.912, 9.37, 22.734], [9.416, 4.12, 22.736], [9.429, 8.256, 18.833], [3.762, 3.952, 13.535], [9.376, 4.385, 20.606], [7.625, 2.834, 16.382], [8.116, 1.682, 18.178], [2.41, 2.679, 24.265], [7.145, 4.754, 15.845], [4.163, 3.005, 22.447], [5.79, 2.829, 14.422], [8.748, 9.173, 14.487], [4.174, 5.795, 20.16], [2.486, 4.434, 20.64], [9.411, 0.239, 24.202], [4.163, 8.253, 22.449], [0.662, 0.273, 22.25], [4.064, 9.03, 14.771], [0.604, 2.378, 15.109], [7.661, 5.532, 22.254], [5.962, 9.662, 20.532], [8.617, 5.766, 16.473], [9.413, 2.681, 24.262], [5.911, 5.491, 24.206], [2.41, 0.14, 17.291], [7.663, 1.536, 23.831], [0.681, 5.817, 20.17], [7.662, 8.254, 22.447], [2.411, 0.237, 24.2], [4.161, 1.532, 23.832], [4.274, 0.376, 14.132], [2.48, 9.577, 20.376], [5.819, 4.411, 20.643], [4.313, 5.432, 15.881], [1.448, 1.287, 16.207], [5.671, 3.176, 19.048], [9.386, 7.905, 16.685], [7.761, 6.778, 18.331], [8.307, 1.559, 15.047], [9.33, 9.602, 20.541], [6.233, 10.129, 14.831], [0.65, 1.874, 18.466], [5.593, 3.777, 12.727], [0.076, 0.469, 12.416], [7.472, 4.084, 18.856], [4.44, 9.651, 18.516], [0.525, 7.914, 14.521], [2.848, 5.188, 12.448], [9.34, 6.882, 20.337], [6.108, 7.786, 13.588], [3.708, 1.705, 15.535], [5.979, 8.23, 18.507], [2.369, 7.932, 16.822], [2.354, 8.468, 18.51], [4.233, 3.652, 15.74], [0.695, 4.372, 18.844], [4.451, 4.298, 11.154], [4.201, 4.419, 18.7], [1.609, 5.659, 13.688], [7.87, 0.153, 14.068], [0.162, 10.146, 15.898]]}, "run_times": ["melt and quench of 2 cells with the learned potential PET-MAD, 64 runs (172 atoms): 2,239 to 7,518 s each on 4 vCPUs (AMD EPYC, Intel Xeon).", "r²SCAN relaxation, 127 runs (172 atoms): 419 to 7,161 s each on 16 vCPUs (AMD EPYC, Intel Xeon).", "HSE06 single point, 3 runs (172 atoms): 728 to 854 s each on 16 vCPUs (AMD EPYC)."]}